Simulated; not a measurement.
{"formula": "KLi2BO3", "space_group": "Pnma", "property": "infrared spectrum", "method": {"name": "r²SCAN, from the harmonic vibrations at Γ and the Born charges", "program": "dft", "known_error": "In our tests of r²SCAN on 200 measured infrared and Raman lines of 41 crystals, half of the frequencies were within 1.6% and nine in ten within 7%, soft ones worst, but no intensity was compared with a measurement."}, "notes": ["By symmetry, the optical modes are 12Ag + 9B1g + 12B2g + 9B3g, seen in Raman spectra alone; 11B1u + 8B2u + 11B3u, seen in infrared spectra alone; and 9Au, seen in neither.", "Only a few kinds of bond are examined in naming a mode's motion, so it may also stretch others.", "The lines are at their harmonic, transverse frequencies. Stability away from Γ wasn't calculated. Intensities are areas, averaged over directions and for a mole of the formula as it's written. A relative one has the largest as 100, and is null where symmetry forbids the line. Brackets give the direction of the field that is absorbed. Only the main shares of the kinetic energy are given.", "The remaining notes are on the crystal's structure and ground state.", "The gap in r²SCAN is typically 20 to 30% too narrow, by our tests."], "values": {"infrared_active_lines": 30, "strongest_line_cm-1": 1296, "its_intensity_km_per_mol": 994, "total_intensity_km_per_mol": 3516, "highest_polar_longitudinal_frequency_cm-1": 1396, "lines": [{"frequency_cm-1": 37, "symmetry": "B1g", "relative_intensity": null, "raman_active": true, "kinetic_energy": "O 90%", "motion": "turns BO₃ groups"}, {"frequency_cm-1": 39, "symmetry": "B1u (∥ c)", "relative_intensity": 0, "raman_active": false, "kinetic_energy": "O 58%, K 35%"}, {"frequency_cm-1": 53, "symmetry": "Au", "relative_intensity": null, "raman_active": false, "kinetic_energy": "O 63%, K 29%", "motion": "turns BO₃ groups"}, {"frequency_cm-1": 54, "symmetry": "Ag", "relative_intensity": null, "raman_active": true, "kinetic_energy": "O 56%, K 32%"}, {"frequency_cm-1": 76, "symmetry": "Au", "relative_intensity": null, "raman_active": false, "kinetic_energy": "K 50%, O 39%"}, {"frequency_cm-1": 81, "symmetry": "B2g", "relative_intensity": null, "raman_active": true, "kinetic_energy": "K 96%"}, {"frequency_cm-1": 91, "symmetry": "Ag", "relative_intensity": null, "raman_active": true, "kinetic_energy": "K 67%, O 28%"}, {"frequency_cm-1": 93, "symmetry": "B2u (∥ b)", "relative_intensity": 5, "raman_active": false, "kinetic_energy": "K 52%, O 38%"}, {"frequency_cm-1": 97, "symmetry": "B3u (∥ a)", "relative_intensity": 7, "raman_active": false, "kinetic_energy": "K 69%, O 25%"}, {"frequency_cm-1": 126, "symmetry": "B3g", "relative_intensity": null, "raman_active": true, "kinetic_energy": "K 84%"}, {"frequency_cm-1": 129, "symmetry": "B1g", "relative_intensity": null, "raman_active": true, "kinetic_energy": "K 59%, O 32%"}, {"frequency_cm-1": 135, "symmetry": "B2g", "relative_intensity": null, "raman_active": true, "kinetic_energy": "K 86%"}, {"frequency_cm-1": 139, "symmetry": "B1u (∥ c)", "relative_intensity": 0, "raman_active": false, "kinetic_energy": "K 68%, O 30%"}, {"frequency_cm-1": 145, "symmetry": "B3u (∥ a)", "relative_intensity": 1, "raman_active": false, "kinetic_energy": "K 87%"}, {"frequency_cm-1": 146, "symmetry": "Ag", "relative_intensity": null, "raman_active": true, "kinetic_energy": "K 93%"}, {"frequency_cm-1": 155, "symmetry": "Au", "relative_intensity": null, "raman_active": false, "kinetic_energy": "O 62%, K 20%"}, {"frequency_cm-1": 169, "symmetry": "B3g", "relative_intensity": null, "raman_active": true, "kinetic_energy": "O 93%", "motion": "turns BO₃ groups"}, {"frequency_cm-1": 169, "symmetry": "B2u (∥ b)", "relative_intensity": 2, "raman_active": false, "kinetic_energy": "O 84%", "motion": "turns BO₃ groups"}, {"frequency_cm-1": 180, "symmetry": "B1u (∥ c)", "relative_intensity": 7, "raman_active": false, "kinetic_energy": "K 59%, O 30%"}, {"frequency_cm-1": 183, "symmetry": "B1g", "relative_intensity": null, "raman_active": true, "kinetic_energy": "O 56%, K 36%"}, {"frequency_cm-1": 199, "symmetry": "B3g", "relative_intensity": null, "raman_active": true, "kinetic_energy": "O 66%", "motion": "shifts BO₃ groups"}, {"frequency_cm-1": 206, "symmetry": "B2g", "relative_intensity": null, "raman_active": true, "kinetic_energy": "O 73%, B 16%", "motion": "shifts BO₃ groups"}, {"frequency_cm-1": 213, "symmetry": "B3u (∥ a)", "relative_intensity": 1, "raman_active": false, "kinetic_energy": "O 85%", "motion": "turns BO₃ groups"}, {"frequency_cm-1": 216, "symmetry": "Ag", "relative_intensity": null, "raman_active": true, "kinetic_energy": "O 65%, Li 17%, B 15%", "motion": "shifts BO₃ groups"}, {"frequency_cm-1": 228, "symmetry": "Au", "relative_intensity": null, "raman_active": false, "kinetic_energy": "O 83%, Li 17%", "motion": "turns BO₃ groups"}, {"frequency_cm-1": 248, "symmetry": "B2g", "relative_intensity": null, "raman_active": true, "kinetic_energy": "O 80%"}, {"frequency_cm-1": 262, "symmetry": "B1u (∥ c)", "relative_intensity": 2, "raman_active": false, "kinetic_energy": "O 71%, Li 17%", "motion": "shifts BO₃ groups"}, {"frequency_cm-1": 263, "symmetry": "Ag", "relative_intensity": null, "raman_active": true, "kinetic_energy": "O 89%", "motion": "turns BO₃ groups"}, {"frequency_cm-1": 263, "symmetry": "B2u (∥ b)", "relative_intensity": 4, "raman_active": false, "kinetic_energy": "O 66%, Li 33%", "motion": "turns BO₃ groups"}, {"frequency_cm-1": 281, "symmetry": "B1g", "relative_intensity": null, "raman_active": true, "kinetic_energy": "O 50%, Li 40%"}, {"frequency_cm-1": 286, "symmetry": "B3g", "relative_intensity": null, "raman_active": true, "kinetic_energy": "O 86%", "motion": "turns BO₃ groups"}, {"frequency_cm-1": 291, "symmetry": "B3u (∥ a)", "relative_intensity": 0, "raman_active": false, "kinetic_energy": "O 79%", "motion": "shifts BO₃ groups"}, {"frequency_cm-1": 301, "symmetry": "B2g", "relative_intensity": null, "raman_active": true, "kinetic_energy": "O 75%, B 17%", "motion": "shifts BO₃ groups"}, {"frequency_cm-1": 316, "symmetry": "Au", "relative_intensity": null, "raman_active": false, "kinetic_energy": "Li 90%"}, {"frequency_cm-1": 327, "symmetry": "B3g", "relative_intensity": null, "raman_active": true, "kinetic_energy": "Li 91%"}, {"frequency_cm-1": 329, "symmetry": "B1g", "relative_intensity": null, "raman_active": true, "kinetic_energy": "Li 63%, O 35%"}, {"frequency_cm-1": 347, "symmetry": "B2u (∥ b)", "relative_intensity": 3, "raman_active": false, "kinetic_energy": "Li 66%, O 33%"}, {"frequency_cm-1": 383, "symmetry": "Ag", "relative_intensity": null, "raman_active": true, "kinetic_energy": "Li 84%"}, {"frequency_cm-1": 399, "symmetry": "B1u (∥ c)", "relative_intensity": 0, "raman_active": false, "kinetic_energy": "Li 85%"}, {"frequency_cm-1": 403, "symmetry": "B3u (∥ a)", "relative_intensity": 10, "raman_active": false, "kinetic_energy": "Li 86%"}, {"frequency_cm-1": 406, "symmetry": "B2g", "relative_intensity": null, "raman_active": true, "kinetic_energy": "Li 91%"}, {"frequency_cm-1": 433, "symmetry": "B3g", "relative_intensity": null, "raman_active": true, "kinetic_energy": "Li 90%"}, {"frequency_cm-1": 445, "symmetry": "B2u (∥ b)", "relative_intensity": 12, "raman_active": false, "kinetic_energy": "Li 85%"}, {"frequency_cm-1": 451, "symmetry": "B1g", "relative_intensity": null, "raman_active": true, "kinetic_energy": "Li 86%"}, {"frequency_cm-1": 463, "symmetry": "Au", "relative_intensity": null, "raman_active": false, "kinetic_energy": "Li 86%"}, {"frequency_cm-1": 465, "symmetry": "B2g", "relative_intensity": null, "raman_active": true, "kinetic_energy": "Li 84%"}, {"frequency_cm-1": 479, "symmetry": "Ag", "relative_intensity": null, "raman_active": true, "kinetic_energy": "Li 93%"}, {"frequency_cm-1": 492, "symmetry": "B2u (∥ b)", "relative_intensity": 32, "raman_active": false, "kinetic_energy": "Li 73%, O 27%"}, {"frequency_cm-1": 510, "symmetry": "B1u (∥ c)", "relative_intensity": 0, "raman_active": false, "kinetic_energy": "Li 71%, O 24%"}, {"frequency_cm-1": 514, "symmetry": "Au", "relative_intensity": null, "raman_active": false, "kinetic_energy": "Li 71%, O 28%"}, {"frequency_cm-1": 526, "symmetry": "B3u (∥ a)", "relative_intensity": 16, "raman_active": false, "kinetic_energy": "Li 80%, O 16%"}, {"frequency_cm-1": 560, "symmetry": "B3g", "relative_intensity": null, "raman_active": true, "kinetic_energy": "Li 68%, O 31%"}, {"frequency_cm-1": 562, "symmetry": "B1g", "relative_intensity": null, "raman_active": true, "kinetic_energy": "Li 70%, O 30%"}, {"frequency_cm-1": 568, "symmetry": "B1u (∥ c)", "relative_intensity": 37, "raman_active": false, "kinetic_energy": "Li 84%, O 15%"}, {"frequency_cm-1": 576, "symmetry": "B3u (∥ a)", "relative_intensity": 2, "raman_active": false, "kinetic_energy": "Li 93%"}, {"frequency_cm-1": 581, "symmetry": "B2g", "relative_intensity": null, "raman_active": true, "kinetic_energy": "O 58%, Li 37%", "motion": "bends BO₃ groups"}, {"frequency_cm-1": 593, "symmetry": "Ag", "relative_intensity": null, "raman_active": true, "kinetic_energy": "O 88%", "motion": "bends BO₃ groups"}, {"frequency_cm-1": 610, "symmetry": "B3u (∥ a)", "relative_intensity": 5, "raman_active": false, "kinetic_energy": "O 86%", "motion": "bends BO₃ groups"}, {"frequency_cm-1": 614, "symmetry": "B1u (∥ c)", "relative_intensity": 1, "raman_active": false, "kinetic_energy": "O 78%, Li 16%", "motion": "bends BO₃ groups"}, {"frequency_cm-1": 621, "symmetry": "Ag", "relative_intensity": null, "raman_active": true, "kinetic_energy": "Li 89%"}, {"frequency_cm-1": 643, "symmetry": "Au", "relative_intensity": null, "raman_active": false, "kinetic_energy": "O 79%", "motion": "bends BO₃ groups"}, {"frequency_cm-1": 661, "symmetry": "B2g", "relative_intensity": null, "raman_active": true, "kinetic_energy": "Li 63%, O 36%"}, {"frequency_cm-1": 670, "symmetry": "B2u (∥ b)", "relative_intensity": 0, "raman_active": false, "kinetic_energy": "O 74%, Li 21%", "motion": "bends BO₃ groups"}, {"frequency_cm-1": 672, "symmetry": "B1g", "relative_intensity": null, "raman_active": true, "kinetic_energy": "O 70%, Li 26%", "motion": "bends BO₃ groups"}, {"frequency_cm-1": 698, "symmetry": "B3g", "relative_intensity": null, "raman_active": true, "kinetic_energy": "O 69%, Li 27%", "motion": "bends BO₃ groups"}, {"frequency_cm-1": 774, "symmetry": "B3u (∥ a)", "relative_intensity": 8, "raman_active": false, "kinetic_energy": "B 79%, O 19%", "motion": "bends BO₃ groups"}, {"frequency_cm-1": 774, "symmetry": "Ag", "relative_intensity": null, "raman_active": true, "kinetic_energy": "B 81%, O 17%", "motion": "bends BO₃ groups"}, {"frequency_cm-1": 784, "symmetry": "B2g", "relative_intensity": null, "raman_active": true, "kinetic_energy": "B 78%, O 19%", "motion": "bends BO₃ groups"}, {"frequency_cm-1": 785, "symmetry": "B1u (∥ c)", "relative_intensity": 3, "raman_active": false, "kinetic_energy": "B 78%, O 19%", "motion": "bends BO₃ groups"}, {"frequency_cm-1": 915, "symmetry": "Ag", "relative_intensity": null, "raman_active": true, "kinetic_energy": "O 99%", "motion": "stretches B–O symmetrically"}, {"frequency_cm-1": 921, "symmetry": "B1u (∥ c)", "relative_intensity": 0, "raman_active": false, "kinetic_energy": "O 98%", "motion": "stretches B–O symmetrically"}, {"frequency_cm-1": 923, "symmetry": "B2g", "relative_intensity": null, "raman_active": true, "kinetic_energy": "O 95%", "motion": "stretches B–O symmetrically"}, {"frequency_cm-1": 925, "symmetry": "B3u (∥ a)", "relative_intensity": 0, "raman_active": false, "kinetic_energy": "O 96%", "motion": "stretches B–O symmetrically"}, {"frequency_cm-1": 1201, "symmetry": "Ag", "relative_intensity": null, "raman_active": true, "kinetic_energy": "B 73%, O 25%", "motion": "stretches B–O antisymmetrically"}, {"frequency_cm-1": 1221, "symmetry": "B3u (∥ a)", "relative_intensity": 41, "raman_active": false, "kinetic_energy": "B 71%, O 28%", "motion": "stretches B–O antisymmetrically"}, {"frequency_cm-1": 1238, "symmetry": "B1u (∥ c)", "relative_intensity": 50, "raman_active": false, "kinetic_energy": "B 72%, O 26%", "motion": "stretches B–O antisymmetrically"}, {"frequency_cm-1": 1246, "symmetry": "B2g", "relative_intensity": null, "raman_active": true, "kinetic_energy": "B 71%, O 28%", "motion": "stretches B–O antisymmetrically"}, {"frequency_cm-1": 1280, "symmetry": "B3g", "relative_intensity": null, "raman_active": true, "kinetic_energy": "B 75%, O 25%", "motion": "stretches B–O antisymmetrically"}, {"frequency_cm-1": 1296, "symmetry": "B2u (∥ b)", "relative_intensity": 100, "raman_active": false, "kinetic_energy": "B 75%, O 24%", "motion": "stretches B–O antisymmetrically"}, {"frequency_cm-1": 1319, "symmetry": "Au", "relative_intensity": null, "raman_active": false, "kinetic_energy": "B 75%, O 25%", "motion": "stretches B–O antisymmetrically"}, {"frequency_cm-1": 1333, "symmetry": "B1g", "relative_intensity": null, "raman_active": true, "kinetic_energy": "B 75%, O 25%", "motion": "stretches B–O antisymmetrically"}]}, "structure": {"cell": {"a": 7.924, "b": 6.382, "c": 6.433}, "sites": [["K", "4c", 0.0061, 0.25, 0.1042], ["Li", "8d", 0.1402, 0.0398, 0.5344], ["B", "4c", 0.3454, 0.25, 0.8292], ["O", "4c", 0.4621, 0.25, 0.9924], ["O", "8d", 0.2111, 0.5597, 0.2571]], "relaxed_in": "r²SCAN", "starting_structure": "a measured one from the Crystallography Open Database"}, "ground_state": {"method": "r²SCAN", "program": "dft", "energy_above_hull_meV_per_atom": 0, "magnetic_order": "none"}, "notes_on_the_results": {"notes": ["The Born charges, as means over directions and each element's atoms, are 1.20 for K, 0.94 for Li, 1.74 for B and −1.61 for O. A line's dipole needn't follow from the mean Born charges, since their principal values run from 0.31 to 2.54 for B and from −2.30 to −1.09 for O."]}, "run_times": {"this_property": ["r²SCAN DFPT Γ-point phonons, permittivity and Born charges with their ground state (28 atoms, 36 k-points): 5.2 min on 16 vCPUs (AMD EPYC)."]}}